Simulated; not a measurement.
{"formula": "NdAlGe", "space_group": "I4_1md", "property": "sound speeds, the Debye temperature, and rough estimates of the thermal conductivity", "method": {"name": "Christoffel's equation for sound, starting from the crystal as relaxed in LAK", "program": "VASP 6.6.1", "run_in": "LAK", "by_quantity": ["Debye temperature, longitudinal speed of sound, transverse speed of sound: LAK, from the elastic constants"], "in_general": "The elastic constants, from strained cells in the ground state's own method, give the speeds and the Debye temperature. Cahill's model gives the conductivity of a glass, and Slack's formula a rough one for the crystal, with no scattering calculated and the anharmonicity guessed from Poisson's ratio. In our test on 51 measured crystals, with r²SCAN's elastic constants, Slack's was typically off by a factor of 2.6, either way. The ground state's own program gives the stresses. Our own scripts fit the elastic constants to them, and apply the published formulas.", "caveats": ["Our PAW files hold the 4f electrons of Nd in the core, as those of a trivalent ion, so its 4f moments and levels are left out unless a method treats that shell by name."]}, "structure": {"cell": {"a": 4.313, "c": 14.765}, "sites": [["Nd", "4a", 0, 0, 0], ["Al", "4a", 0, 0, 0.4165], ["Ge", "4a", 0, 0, 0.5828]], "relaxed_in": "LAK", "starting_structure": "a calculated one from the Materials Project"}, "values": {"longitudinal_sound_speed_of_a_polycrystal_in_km/s": 5.17, "shear_sound_speed_of_a_polycrystal_in_km/s": 3.13, "Debye_mean_of_the_sound_speeds_in_km/s": 3.45, "highest_sound_speed_in_any_direction_in_km/s": 5.59, "lowest_sound_speed_in_any_direction_in_km/s": 2.64, "acoustic_impedance_of_a_polycrystal_in_MRayl": 30.5, "Debye_temperature_from_the_elastic_constants_in_K": 362, "least_lattice_thermal_conductivity_at_300_K_by_Cahill's_model_in_W/(m_K)": 0.73, "lattice_thermal_conductivity_at_300_K_by_Slack's_formula_in_W/(m_K)": null}, "notes_on_the_results": {"notes": ["Sound, from the elastic constants by VASP's LAK: in a polycrystal 5.17 km/s lengthwise and 3.13 in shear, from a bulk modulus of 80.7 GPa, a shear modulus of 57.9 GPa and a density of 5.90 g/cm³. Its acoustic impedance is 30.5 MRayl.", "The three waves' speeds in km/s are 4.68, 3.48 and 3.25 along a; 5.59, 3.25 and 3.25 along c. Over all directions they range from 2.64 to 5.59.", "Debye temperature: 362 K, from a mean speed of 3.45 km/s, which is over the single crystal's directions and weights the slowest waves most.", "Cahill's model gives 0.73 W/(m K) at 300 K for the conductivity that its lattice would have as a glass, which is roughly the least that it could have.", "In LAK it is a metal, whose electrons carry and scatter heat, so Slack's estimate is left out."]}, "run_times": {"this_calculation": ["The learned potential PET-OMat, finite-difference Hessian to precondition DFT's relaxation, 4 runs (6 atoms): 10 to 14 s each on 4 vCPUs (Intel Xeon), summing to 48 s.", "VASP, LAK relaxation in a fixed cell for the elastic constants, 4 runs (6 atoms, 16×16×16 k-mesh): from 16 min (3 steps) to 36 min (4 steps) on 32 vCPUs, summing to 1.7 h.", "Together these used 55 vCPU-hours."]}}